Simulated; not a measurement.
{"what": "The least recoil energy that knocks Mo off a surface, as in sputtering and in the ion step of plasma atomic layer etching", "surface": "bare Mo(100)", "kick": "It's given to the Mo atom, 25° from the outward normal, towards one azimuth that was drawn at random from those with no atom straight ahead.", "series": "Other records change the material, its ending, the modifier, its coverage, the kicked atoms or the angle.", "method": "Born–Oppenheimer molecular dynamics in plane-wave PAW DFT, with r²SCAN in VASP, a cutoff of 400 eV and no dipole correction. It has a shifted 2×2 mesh, Gaussian smearing of 0.2 eV, whose free energy it follows, and the PAW file Mo.", "search": "The kicked atoms are given one common velocity, and the rest start still, at 0 K. Velocity Verlet moves them on VASP's forces, with no thermostat and a time step that keeps each move under about 0.1 Å. As bonds stretch, the electrons are solved again from spin-polarised starts, and a lower state is taken. A trial near the threshold then goes back to about where that state became the lower. The energy that it still gains is added to the outward motion of the kicked atoms and their ligands. A trial ends once the leading atom has turned back, or has come clear, with whatever it carries, by 2.5 Å more than the covalent radii's sum and at least 4 Å, or by 0.8 Å less once it's over the whole slab and pulled by under 0.2 eV/Å. One that does neither in 1.6 ps or 700 steps, or that nears the slab's next image, counts as not leaving. One that is clear counts as leaving if it has energy to spare. That is its kinetic energy along the normal, less the binding that remains and the numerical drift of the total energy, of which a hot molecule, or one with atoms that weren't kicked, is charged only its rise's share. The binding comes from the slab and the fragment calculated apart, each neutral and as it stands. Kicks are tried until one that takes it off and one that doesn't lie within 6%. That assumes that a stronger kick never does less, which can fail where the atom runs into others or can take them with it. Where that seemed likely, a weaker kick was tried too.", "limits": "This is one site and one direction, and counts only the first flight. What leaves is taken to be neutral, and the electrons stay in their lowest state that was found. Their total spin is free to change, which a real flight may be too quick for, and would then cost more. There are no vibrations, which would spread the threshold, and no spin–orbit coupling, which would lower it for a heavy open-shell atom. It isn't the ion energy at which sputtering begins, since an ion passes on only part of its energy, and that has to be turned outwards.", "check_against_measurements": "Three thresholds in r²SCAN were checked against electron-beam damage. A threshold's largest part is the energy to free an atom, which was checked by 24 elements' cohesive energies, without zero-point or spin–orbit terms. In r²SCAN those are a mean of 0.36 eV (6%) off, and the differences between elements 0.51 eV (25%), of which 94% have the right sign. The three thresholds meet the marks that were set beforehand, but those differences miss theirs, of 20%, so a comparison between elemental solids is rough. Mo's own cohesive energy is 5.70 eV, 16.5% under the measured one (Kittel, 2005).", "slab": "Mo₅₆, over 79 Å². The slab was cut from the bulk crystal, with 7 atomic layers. The lowest 2 are held at the bulk's places. Its lattice is r²SCAN+rVV10's, from our DFT code. Its free atoms were relaxed in r²SCAN in VASP, to a largest force of 0.02 eV/Å. The relaxation was local, and in this one cell, so it can miss a reconstruction of the real face.", "threshold_in_r²SCAN": {"eV": 8.47, "between_eV": [8.245, 8.699], "found": "as the middle of those two kicks, to within 2.7%", "the_Mo_leaves_just_above_it_as": "Mo", "ratio_to_the_frozen_removal_energy": 1.33, "note": "After a kick of 8.245 eV, Mo turns back, with any bonds to the slab stretched far or broken. It then still has 1.8 eV of sideways motion, and wasn't followed further, so it might bounce off, and a kick under this threshold remove it in the end."}, "the_kicked_atoms": {"about": "In r²SCAN, before the kick. Bonds are judged by distance, up to 1.25 times the covalent radii's sum, but none is counted between a compound's cations, and only one for an H on a non-metal. Bader's charges scatter by about 0.1 e between like atoms.", "kicked_mass_Da": 96.0, "depth_of_the_Mo_under_the_highest_atom_Å": 0.0, "bonds_to_the_rest_Å": {"Mo–Mo": [2.44, 2.66, 2.66, 2.8, 2.8, 2.86, 3.04, 3.53, 3.53]}, "Bader_charges_e": {"the_kicked_Mo": -0.09, "mean_of_the_atoms_that_hold_it": {"Mo": -0.02}}}, "frozen_removal_energy": {"about": "The energy to take the kicked atoms far away with every atom frozen, theirs and the slab's, as single points on the r²SCAN structure. The slab and the free atoms are each neutral, and each the lowest that a few starting spins led to. The other methods start from r²SCAN's electronic states, and only rVV10 has long-range dispersion. Nothing relaxes, so it's more than a desorption energy.", "eV": {"r²SCAN": 6.38, "r²SCAN+rVV10": 6.76, "PBEsol": 7.97, "RPBE": 6.24}, "the_methods": "agree that it costs energy", "spread_eV": 1.73, "spread_%_of_r²SCAN's": 27.2, "moments_in_r²SCAN_μB": {"free Mo": 6, "the slab that is left": 0.0}}, "trials_in_r²SCAN": [{"kick_eV": 8.245, "outcome": "the Mo turned back, while still moving fast sideways", "after_fs": 441, "steps_calculated": 116, "highest_rise_Å": 4.42, "gained_by_changes_of_spin_state_eV": 0.01, "drift_of_the_total_energy_%_of_the_kick": -1.8}, {"kick_eV": 8.699, "outcome": "Mo leaves", "after_fs": 290, "steps_calculated": 87, "highest_rise_Å": 4.94, "kinetic_energy_along_the_normal_eV": 0.26, "binding_that_remains_eV": 0.14, "spare_eV": 0.19, "gained_by_changes_of_spin_state_eV": 0.04, "drift_of_the_total_energy_%_of_the_kick": -0.8}, {"kick_eV": 9.177, "outcome": "Mo leaves", "after_fs": 240, "steps_calculated": 79, "highest_rise_Å": 4.98, "kinetic_energy_along_the_normal_eV": 0.71, "binding_that_remains_eV": 0.13, "spare_eV": 0.56, "gained_by_changes_of_spin_state_eV": 0.05, "drift_of_the_total_energy_%_of_the_kick": 0.2}, {"kick_eV": 10.18, "outcome": "Mo leaves", "after_fs": 189, "steps_calculated": 70, "highest_rise_Å": 4.88, "kinetic_energy_along_the_normal_eV": 1.62, "binding_that_remains_eV": 0.14, "spare_eV": 1.41, "gained_by_changes_of_spin_state_eV": 0.13, "drift_of_the_total_energy_%_of_the_kick": 0.7}], "the_slowest_flight_that_left": {"about": "In r²SCAN, after the kick of 8.699 eV. The rise, the kinetic energy and the pull are along the normal, for the centre of mass of the kicked atoms with any ligands that hung on them, less any that have broken away. Their moment is that within the PAW spheres, which hold only part of it.", "columns": ["fs", "rise_Å", "kinetic_energy_eV", "the_cell's_potential_energy_eV", "pull_back_eV_per_Å", "moment_μB"], "rows": [[14.05, 0.52, 6.02, 1.19, 3.56, 0.0], [30.96, 1.07, 4.75, 2.46, 2.16, 3.3], [46.84, 1.54, 3.79, 3.34, 1.96, 3.76], [67.02, 2.06, 2.85, 4.13, 1.65, 4.07], [88.89, 2.54, 2.12, 4.73, 1.39, 4.25], [115.78, 3.05, 1.47, 5.24, 1.15, 4.36], [148.22, 3.55, 0.96, 5.62, 0.89, 4.44], [186.66, 4.03, 0.6, 5.91, 0.61, 4.5], [235.38, 4.5, 0.38, 6.04, 0.35, 4.54]], "hardest_pull_eV_per_Å": 3.56, "at_a_rise_of_Å": 0.52, "as_Mo_comes_clear": {"angle_from_the_normal_deg": 70, "kinetic_energy_of_its_sideways_motion_eV": 1.92, "kinetic_energy_of_the_slab_eV": 0.23, "largest_move_of_an_atom_of_the_slab_Å": 0.44}}, "least_energy_of_a_particle_that_could_give_the_kick": {"about": "By the kinematics of one elastic head-on collision, from the r²SCAN threshold. They hold only for one direct hit from behind the atom, as by an electron that has crossed a thin foil, and aren't thresholds for a plasma's ions.", "an_ion_eV": {"He": 55.1, "Ne": 14.8, "Ar": 10.2, "Kr": 8.51, "Xe": 8.68}, "an_electron_keV": 289.0}, "tests_of_the_method": {"The frozen removal energy in r²SCAN on a shifted 4×4 mesh": {"eV": 6.45, "difference_eV": 0.07, "difference_%": 1.2}}, "structure": {"about": "In Å, with atoms counted from 0.", "cell": [[8.893, 0.0, 0.0], [0.0, 8.893, 0.0], [0.0, 0.0, 23.3]], "symbols": ["Mo", "Mo", "Mo", "Mo", "Mo", "Mo", "Mo", "Mo", "Mo", "Mo", "Mo", "Mo", "Mo", "Mo", "Mo", "Mo", "Mo", "Mo", "Mo", "Mo", "Mo", "Mo", "Mo", "Mo", "Mo", "Mo", "Mo", "Mo", "Mo", "Mo", "Mo", "Mo", "Mo", "Mo", "Mo", "Mo", "Mo", "Mo", "Mo", "Mo", "Mo", "Mo", "Mo", "Mo", "Mo", "Mo", "Mo", "Mo", "Mo", "Mo", "Mo", "Mo", "Mo", "Mo", "Mo", "Mo"], "positions": [[0.0, 2.223, 2.0], [2.223, 4.446, 2.0], [0.0, 6.67, 2.0], [2.223, 0.0, 2.0], [4.446, 2.223, 2.0], [6.67, 4.446, 2.0], [4.446, 6.67, 2.0], [6.67, 0.0, 2.0], [0.0, 0.0, 3.572], [2.223, 2.223, 3.572], [0.0, 4.446, 3.572], [2.223, 6.67, 3.572], [4.446, 0.0, 3.572], [6.67, 2.223, 3.572], [4.446, 4.446, 3.572], [6.67, 6.67, 3.572], [0.006, 6.669, 5.118], [2.217, 0.0, 5.119], [0.006, 2.223, 5.119], [2.217, 4.446, 5.119], [4.452, 6.669, 5.118], [6.664, 0.0, 5.118], [4.452, 2.223, 5.118], [6.664, 4.446, 5.118], [-0.001, 4.446, 6.709], [2.224, 6.67, 6.709], [-0.001, 0.0, 6.709], [2.224, 2.223, 6.709], [4.446, 4.446, 6.709], [6.67, 6.669, 6.709], [4.446, 0.0, 6.709], [6.67, 2.223, 6.709], [-0.002, 2.223, 8.266], [2.225, 4.446, 8.265], [-0.002, 6.67, 8.265], [2.225, 0.0, 8.265], [4.445, 2.223, 8.265], [6.671, 4.446, 8.265], [4.445, 6.669, 8.265], [6.671, 0.0, 8.265], [-0.012, 0.0, 9.857], [2.235, 2.223, 9.857], [-0.012, 4.446, 9.857], [2.235, 6.67, 9.857], [4.434, 0.0, 9.857], [6.682, 2.223, 9.857], [4.434, 4.446, 9.857], [6.682, 6.669, 9.857], [0.261, 6.67, 11.29], [1.962, 0.0, 11.29], [0.261, 2.224, 11.29], [1.962, 4.446, 11.29], [4.707, 6.669, 11.289], [6.409, -0.001, 11.289], [4.707, 2.224, 11.289], [6.409, 4.446, 11.289]], "held_atoms": [0, 1, 2, 3, 4, 5, 6, 7, 8, 9, 10, 11, 12, 13, 14, 15], "kicked_atoms": [48], "direction_of_the_kick": [-0.186, -0.38, 0.906], "moves_of_over_0.2_Å_by_the_end_of_the_trial_at_8.699_eV": {"Mo 48": [-1.92, -5.15, 4.94], "Mo 49": [0.19, 0.06, -0.04], "Mo 50": [-0.37, 0.22, -0.04], "Mo 51": [0.32, -0.02, -0.09], "Mo 55": [-0.05, -0.2, 0.07]}}, "run_times": ["r²SCAN relaxation in VASP (56 atoms): 1,337 s on 32 vCPUs (AMD EPYC).", "single point in VASP (r²SCAN), 7 runs (55 to 56 atoms): 164 to 1,191 s each on 32 vCPUs (AMD EPYC, Intel Xeon).", "single points of a free atom or molecule in VASP, in several spin states (r²SCAN) (1 atoms): 260 s on 16 vCPUs (AMD EPYC).", "a leg of a r²SCAN trajectory in VASP, 19 runs (56 atoms): 819 to 9,371 s each on 32 vCPUs (AMD EPYC, Intel Xeon).", "single points in VASP (r²SCAN, r²SCAN+rVV10, PBEsol, RPBE), 2 runs (55 to 56 atoms): 276 to 297 s each on 32 vCPUs (AMD EPYC).", "single points of a free atom or molecule in VASP, in several spin states (r²SCAN, r²SCAN+rVV10, PBEsol, RPBE) (1 atoms): 277 s on 16 vCPUs (AMD EPYC).", "r²SCAN single point in VASP, with Bader's charges by critic2 (56 atoms): 235 s on 32 vCPUs (AMD EPYC)."]}